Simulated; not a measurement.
{"formula": "La3PdAu3", "space_group": "Imm2", "property": "Bader charges", "method": {"name": "r²SCAN, with Bader's analysis of the density", "program": "our DFT code", "known_error": "In our tests on over 100 crystals, our DFT code's and VASP's mean charges of an element differed by 0.01 e in the median, and by about 0.3 e at most, in perchlorates, where our DFT code's match a calculation with all the electrons."}, "notes": ["Sites are numbered by element in the order of the structure's list, and are given only where an element's atoms differ by 0.05 e or more.", "A Bader charge is not an oxidation state: in a salt it's usually smaller, and in an alloy it also counts how the atoms share the space.", "Our own script averages the atoms' charges, and gives any maximum of the density on a bond between two like atoms of a non-metal or metalloid to those atoms.", "Electrons between the atoms, as in an electride, count as an atom's unless the density has a maximum there.", "The values leave out spin–orbit coupling."], "values": {"mean_charges_e": {"La": 1.55, "Pd": -0.92, "Au": -1.25}, "charges_of_unlike_sites_e": {"La1": 1.49, "La2": 1.53, "La3": 1.64, "Au1": -1.37, "Au2": -1.31, "Au3": -1.06}, "mean_basin_volumes_Å3": {"La": 23.2, "Pd": 23.8, "Au": 30.0}}, "structure": {"cell": {"a": 4.005, "b": 4.579, "c": 20.016}, "sites": [["La", "2a", 0, 0, 0], ["La", "2a", 0, 0, 0.3606], ["La", "2b", 0, 0.5, 0.175], ["Pd", "2b", 0, 0.5, 0.609], ["Au", "2a", 0, 0, 0.526], ["Au", "2a", 0, 0, 0.8336], ["Au", "2b", 0, 0.5, 0.7424]], "relaxed_in": "r²SCAN", "starting_structure": "a calculated one from the Alexandria database"}, "ground_state": {"method": "r²SCAN", "program": "our DFT code", "energy_above_hull_meV_per_atom": 12, "magnetic_order": "none"}, "run_times": {"this_property": ["Our DFT code, r²SCAN single point with Bader charges (7 atoms, 480 k-points): 47 s on 4 vCPUs (AMD EPYC)."]}}